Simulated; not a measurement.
{"property": "core-level binding energies and their shifts (XPS)", "surface": "Ru(0001), with a full layer of H in fcc hollows", "species": "PhSH (benzenethiol), adsorbed whole. No atom of it is within bonding distance of the surface, and it has no ordinary hydrogen bond.", "structure_from": "r²SCAN+rVV10 in our DFT code relaxed it, after a search with a learned potential. It's the lowest structure found in which the adsorbate stays whole, and its reactions, which may lead lower, weren't searched for. In that functional it lies at -0.77 eV from the clean slab and the free adsorbate.", "series": ["Core levels after adsorption of H2S and the thiols, RSH, on Ru(0001), with a full layer of H in fcc hollows, changing the group R", "Core levels after adsorption of substituted benzenes on Ru(0001), with a full layer of H in fcc hollows, changing the substituent", "Core levels after adsorption of PhSH on Ru(0001), changing how the surface is ended"], "slab": "The slab was cut from the bulk crystal, with 4 atomic layers. The lowest 2 are held at the bulk's places. Here its cell has 64 Ru, 22 H, S and 6 C in all, on 1.01 nm², which makes 0.99 of the added species per nm².", "definition": "A binding energy is the energy that takes one electron out of that atom's core shell, with the other electrons relaxed and the nuclei held, as in the main line of an X-ray photoelectron spectrum (XPS). It counts from the Fermi level. For a shift from a gas, the clean face's work function is added. A shift is this line less the other, so that a positive one is a higher binding energy. Its initial-state part is the change in the depth of the shell's Kohn–Sham level without a hole, and its final-state part is the rest, which is negative where the hole is better screened. Satellites, multiplets and vibrations are left out.", "method": "Plane-wave PAW DFT in VASP 6.6.1, in r²SCAN, RPBE and PBEsol, all on that one structure, with a cutoff of 450 eV, real-space projectors, Gaussian smearing of 0.15 eV, a shifted 3×3 mesh, and the Coulomb kernel cut off across the vacuum. The PAW files are Ru, H, S_GW and C. Each energy is the difference of two self-consistent total energies, with and without the hole (ΔSCF). The hole is spherical and has no spin, and the rest of the core is frozen. The runs have no spin. The electron goes to the Fermi level. Our own classical correction, for a charge and its mirror image with the calculated dipole, takes out the repulsion of the hole's periodic images. Charges are Bader's, from critic2, and count the hole's own. They're only a rough guide to a shift, since a hole makes its atom's basin swell, and the border between two atoms of one element moves easily. So a species' gain of Bader electrons overstates what the hole draws from the slab, most of all where its atom is bonded to the surface. A bond here is a distance within about 0.4 Å of the sum of two covalent radii.", "scale": "The calculation gives only differences, so each functional is made to match one measured line of each element, which no shift depends on: S 2p3/2 at 170.2 eV in H2S gas (as given by Jolly, 1980); C 1s at 290.84 eV in CH4 gas (as given by Wang and Chong, 2025); Ru 3d5/2 at 280 eV from the Fermi level in ruthenium (as given by the X-Ray Data Booklet).", "known_errors": "Our lab check was on faces of metals, clean and with atoms or small molecules. r²SCAN missed 19 measured shifts of the substrate's own top atoms by 0.07 eV on average, or 20% of their mean size (RPBE by 0.06 eV and PBEsol by 0.06 eV), and by 0.1 at most, and had the right sign in 15 of the 15 of 0.2 eV or more. It missed 34 binding energies by 0.20 eV on average, or 0.05% (RPBE by 0.26 eV and PBEsol by 0.27 eV), and by 0.7 at most. In a change of those from one species or surface to another it missed by 0.29 eV, or 23% of the changes' mean size. That met our own marks. It had no case like this one, with such a species on this sort of substrate, so these values' errors may be larger. On the molecules by which we chose the PAW files, r²SCAN's shifts differed on average from those of all-electron PySCF, whose whole core relaxes, by 0.29 eV for S (6%; 6 molecules; 0.05 eV in the final-state part alone), 0.05 eV for C (1%; 10 molecules; 0.03 eV in the final-state part alone) and 0.34 eV for Ru (5%; 3 molecules; 0.07 eV in the final-state part alone). In tests on Al, Cu or Ru, a line moved by 0.02 eV on average and 0.07 at most with the holes twice as far apart, at the same coverage (6 holes, in PBEsol); by 0.01 eV on average and 0.02 at most with a finer k-mesh (6 holes, in PBEsol); by 0.04 eV on average and 0.14 at most with a cutoff of 600 eV and exact projectors (6 holes, in r²SCAN). At the top of a tall species the holes' distance moved one by 0.11 eV. No thicker slab of a metal was tested. No shift of a surface species from a free molecule was checked against measurements, and such a one also has the error of the face's vacuum level. The lines are for this coverage, and include the field of the species in the other cells. In three PBEsol tests outside metals, a quarter of the coverage moved a line by 0.14 to 0.37 eV, or 14 to 27% of the species' change to the vacuum level. A line also depends on its structure: bonds 0.02 Å shorter moved one molecule's Hf 4f by 0.22 eV.", "substrate": {"about": "Its own lines are of a hole in a supercell of 96 atoms of the bulk crystal, at the slab's calculated lattice. The scales' crystals have lattices of their own, so even a pure metal's line can differ a little from the one that sets its scale.", "binding_energy_eV": {"Ru 3d5/2": {"r²SCAN": 279.99, "RPBE": 280.0, "PBEsol": 279.99}}, "clean_face's_work_function_eV": {"r²SCAN": 5.0, "RPBE": 4.84, "PBEsol": 5.03}, "work_function_with_the_species_in_r²SCAN_eV": 4.66}, "lines": [{"line": "S 2p3/2", "atom": "S1", "which_is": "S in PhSH (which has no bond to the surface), bonded to H and C", "atoms_like_it_with_itself": 1, "bond_lengths_ang": {"H": [1.34], "C": [1.76]}, "height_over_the_clean_face's_outermost_heavy_atom_ang": 3.6, "doubt": "The hole draws much of an electron from the slab, although its species has no bond to the surface. That state may be weak in a spectrum, whose main line would then lie higher.", "binding_energy_eV": {"r²SCAN": 163.33, "RPBE": 163.33, "PBEsol": 163.31}, "shifts": [{"from": "free PhSH's S bonded to H and C", "eV": {"r²SCAN": -1.07, "RPBE": -1.18, "PBEsol": -1.1}, "initial-state_part_in_r²SCAN_eV": 0.77, "final-state_part_in_r²SCAN_eV": -1.84}], "in_r²SCAN": {"bader_charge_without_and_with_the_hole_e": [0.12, -0.05], "species'_gain_of_bader_electrons_with_the_hole": 0.43, "correction_for_the_hole's_images_already_included_eV": -0.11}}, {"line": "C 1s", "atom": "C2", "which_is": "C in PhSH (which has no bond to the surface), bonded to 2 C and S", "atoms_like_it_with_itself": 1, "bond_lengths_ang": {"C": [1.4, 1.4], "S": [1.76]}, "height_over_the_clean_face's_outermost_heavy_atom_ang": 3.7, "doubt": "The hole draws much of an electron from the slab, although its species has no bond to the surface. That state may be weak in a spectrum, whose main line would then lie higher.", "binding_energy_eV": {"r²SCAN": 285.08, "RPBE": 285.02, "PBEsol": 285.13}, "shifts": [{"from": "free PhSH's C bonded to 2 C and S", "eV": {"r²SCAN": -1.07, "RPBE": -1.16, "PBEsol": -1.09}, "initial-state_part_in_r²SCAN_eV": 0.64, "final-state_part_in_r²SCAN_eV": -1.71}], "in_r²SCAN": {"bader_charge_without_and_with_the_hole_e": [-0.26, -1.26], "species'_gain_of_bader_electrons_with_the_hole": 0.49, "correction_for_the_hole's_images_already_included_eV": -0.1}}, {"line": "C 1s", "atom": "C3", "which_is": "C in PhSH (which has no bond to the surface), bonded to H and 2 C", "atoms_like_it_with_itself": 5, "bond_lengths_ang": {"H": [1.08], "C": [1.39, 1.39]}, "height_over_the_clean_face's_outermost_heavy_atom_ang": 3.7, "doubt": "The hole draws much of an electron from the slab, although its species has no bond to the surface. That state may be weak in a spectrum, whose main line would then lie higher.", "binding_energy_eV": {"r²SCAN": 284.26, "RPBE": 284.23, "PBEsol": 284.27}, "shifts": [{"from": "free PhSH's C bonded to H and 2 C (the one at 290.36 eV in r²SCAN, 1.39 and 1.39 Å from its heavy neighbours)", "eV": {"r²SCAN": -1.1, "RPBE": -1.18, "PBEsol": -1.12}, "initial-state_part_in_r²SCAN_eV": 0.61, "final-state_part_in_r²SCAN_eV": -1.71}], "in_r²SCAN": {"bader_charge_without_and_with_the_hole_e": [-0.07, -1.25], "species'_gain_of_bader_electrons_with_the_hole": 0.51, "range_of_the_like_atoms'_initial-state_shifts_from_this_one_eV": [-0.14, 0.06], "correction_for_the_hole's_images_already_included_eV": -0.09}}], "agreement_of_the_functionals": {"shifts_whose_sign_they_agree_on": 3, "shifts_whose_sign_they_disagree_on": 0, "their_mean_span": "0.09 eV, or 9% of the shifts' mean size"}, "structure": {"about": "In Å, with z along the outward normal. The atoms with lines are numbered, and the rest of the species and the slab's nearest atoms follow.", "cell_ang": [[10.788, 0.0, 0.0], [-5.394, 9.343, 0.0], [0.0, 0.0, 21.0]], "atoms": ["S1 0.00 0.00 0.00", "C2 0.02 -1.75 0.07", "C3 1.35 -3.76 0.14", "C -1.14 -2.53 0.08", "C -1.05 -3.91 0.12", "C 0.19 -4.54 0.15", "C 1.27 -2.38 0.10", "H -1.33 0.14 -0.16", "H -2.11 -2.05 0.04", "H -1.96 -4.50 0.10", "H 0.26 -5.62 0.16", "H 2.32 -4.24 0.15", "H 2.18 -1.78 0.08", "H -1.33 -0.81 -2.58", "H -2.66 -3.14 -2.57", "H -1.30 -5.47 -2.57", "H 1.43 -0.80 -2.57", "H 1.41 -5.47 -2.57", "H 0.05 -3.12 -2.58", "H 2.76 -3.14 -2.57", "H 0.05 1.59 -2.58", "H -2.64 1.54 -2.56", "H 4.10 -0.80 -2.56", "H -3.99 -0.79 -2.56", "H -1.30 3.88 -2.56", "H 1.40 3.88 -2.56", "H 0.05 -7.79 -2.56", "Ru 0.05 -0.01 -3.59"]}, "run_times": ["the ground state of a slab in VASP, in PBEsol and then RPBE and then r²SCAN (93 atoms): 1,667 s on 16 vCPUs (Intel Xeon).", "a core hole of a slab in VASP, in PBEsol and then RPBE and then r²SCAN, 3 runs (93 atoms): 1,480 to 2,163 s each on 16 vCPUs (AMD EPYC, Intel Xeon)."]}